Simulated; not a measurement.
{"formula": "Ca2Ni4AlP3", "space_group": "P-4m2", "property": "electric field gradients and quadrupole couplings", "method": {"name": "r²SCAN", "program": "our DFT code", "known_error": "In our tests on 74 crystals, 83 quadrupole couplings of various elements lay typically 10% from the measured ones, and within 25% four times in five, though small ones can be far off."}, "notes": ["The gradients are for atoms at rest. Vzz is the tensor's principal value of largest size. A coupling is the size of eQVzz/h, for the isotope's tabulated quadrupole moment Q (Stone, IAEA, INDC(NDS)-0833, 2021). A site's number counts its element's sites in the structure's order."], "caution": "Some of these results are doubtful; see the notes after them.", "structure": {"cell": {"a": 3.869, "c": 9.671}, "sites": [["Ca", "2g", 0, 0.5, 0.242], ["Ni", "1a", 0, 0, 0], ["Ni", "1b", 0.5, 0.5, 0], ["Ni", "2g", 0, 0.5, 0.6372], ["Al", "1c", 0.5, 0.5, 0.5], ["P", "1d", 0, 0, 0.5], ["P", "2g", 0, 0.5, 0.8714]], "relaxed_in": "r²SCAN", "starting_structure": "a calculated one from the Alexandria database"}, "values": {"sites": {"Ca": {"Vzz_1e21_V_per_m2": -1.52, "asymmetry": 0.69, "isotope": "43Ca", "quadrupole_coupling_size_MHz": 1.5, "highest_NQR_line_MHz": 0.305}, "Ni1": {"Vzz_1e21_V_per_m2": 0.98, "asymmetry": 0.0, "isotope": "61Ni", "quadrupole_coupling_size_MHz": 3.84, "highest_NQR_line_MHz": 1.92}, "Ni2": {"Vzz_1e21_V_per_m2": 0.52, "asymmetry": 0.0, "isotope": "61Ni", "quadrupole_coupling_size_MHz": 2.04, "highest_NQR_line_MHz": 1.02}, "Ni3": {"Vzz_1e21_V_per_m2": 3.54, "asymmetry": 0.4, "isotope": "61Ni", "quadrupole_coupling_size_MHz": 13.9, "highest_NQR_line_MHz": 7.12}, "Al": {"Vzz_1e21_V_per_m2": -3.07, "asymmetry": 0.0, "Vzz_axis": "along c", "isotope": "27Al", "quadrupole_coupling_size_MHz": 10.9, "highest_NQR_line_MHz": 3.27}, "P1": {"Vzz_1e21_V_per_m2": -2.86, "asymmetry": 0.0}, "P2": {"Vzz_1e21_V_per_m2": -0.23, "asymmetry": 0.5}}}, "ground_state": {"method": "r²SCAN", "program": "our DFT code", "energy_above_hull_meV_per_atom": 72, "magnetic_order": "none"}, "notes_on_the_results": {"notes": ["By Löwdin's projections, Al's p orbital along the axis of Vzz holds 0.96 electrons, and the two across it 0.67 each on average. These counts move charge from anions to cations, so they compare only between sites with like neighbours, and to about 0.03 electron. In our tests such counts followed large changes of a gradient, but not always those of about 10%.", "The gradient at Ni1, Ni2 and Ni3 is less sure than the known error says. In our repeats of gradients over 0.3 × 10²¹ V/m² that passed our other checks, our DFT code's and VASP's sizes differed by over a quarter at 17 of 48 sites of Ni and 12 of 44 of Ir, against 4% of all others.", "At Ca, Ni1, Ni2, Ni3, P1 and P2, a coarser mesh of k-points may change the gradient by up to a quarter, or by 0.04 × 10²¹ V/m² where it is small."]}, "run_times": {"this_property": ["Our DFT code, r²SCAN single point with electric field gradients (10 atoms, 2,700 k-points): 36 s on 16 vCPUs (AMD EPYC).", "Our DFT code, r²SCAN single point with electric field gradients (10 atoms, 1,296 k-points): 42 s on 4 vCPUs (AMD EPYC).", "Our DFT code, r²SCAN single point (10 atoms, 588 k-points): 34 s on 4 vCPUs (AMD EPYC).", "Together these used 15 vCPU-minutes."]}}